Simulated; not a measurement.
{"formula": "MgAgAuAl", "space_group": "F-43m", "property": "plasma frequency and Fermi velocity", "method": {"name": "r²SCAN", "program": "The DFT code and BoltzTraP2 26.3.1", "known_error": "In our tests on 28 metals, its plasma frequencies missed the measured ones by 13% in the median and were mostly too high, most of all in the magnets Fe and FeSn, at 1.7 and 2.6 times the measured."}, "notes": ["BoltzTraP2 interpolated the bands from 120 irreducible k-points. The sums over the Fermi surface are at 300 K, without spin–orbit coupling. The plasma frequency is Drude's, unscreened. All electrons are taken to have one mean free path λ, which isn't calculated. Correlations that make electrons heavier are left out."], "structure": {"cell": {"a": 6.435}, "sites": [["Mg", "4a", 0, 0, 0], ["Ag", "4c", 0.25, 0.25, 0.25], ["Au", "4d", 0.75, 0.75, 0.75], ["Al", "4b", 0.5, 0.5, 0.5]], "relaxed_in": "r²SCAN", "starting_structure": "a calculated one from the Alexandria database"}, "values": {"plasma_frequency_eV": 7.85, "rms_fermi_velocity_1e5_m_per_s": 13.2, "resistivity_times_mean_free_path_1e-16_ohm_m2": 10.9}, "ground_state": {"method": "r²SCAN", "program": "dft", "energy_above_hull_meV_per_atom": 49, "magnetic_order": "none"}, "notes_on_the_results": {"notes": ["On their own k-mesh, these sums have 0.22 states per eV and atom at the Fermi level."]}, "run_times": {"this_property": ["r²SCAN single point with band energies, 3 runs (4 atoms, 9×9×9 k-mesh): from 7 s (bands at 47 k-points) to 15 s (bands at 320 k-points) on 4 vCPUs (AMD EPYC), summing to 31 s.", "BoltzTraP2, band interpolation and Boltzmann transport, 2 runs (4 atoms, 4 bands): 7 s (47 irreducible k-points) and 11 s (120 irreducible k-points) on 4 vCPUs (AMD EPYC).", "Together these used 3.3 vCPU-minutes."]}}